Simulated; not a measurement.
{"property": "how strain changes a hop's barrier", "host": "rock-salt MgO", "formula": "MgO", "defect": "an interstitial Ge", "symbol": "Ge_i", "method": "Plane-wave PAW DFT, in a supercell of 160 sites with one k-point away from Γ, Gaussian smearing of 0.01 eV and no symmetry, at 0 K and without vibrations, dispersion or spin–orbit coupling. The starts are the lowest form and the highest saddle of the lowest path for long-range travel that a search with elastic bands had found in r²SCAN, without strain and with an older build. r²SCAN relaxed the atoms to 0.005 eV/Å without strain, and to 0.01 at each strain of the series. The saddle, to twice those forces, came from a minimum-mode search that tested its curvature and order once but not its ends, and was mostly followed by relaxations across that mode and our own Newton steps along it. HSE06 and PBEsol each moved the atoms again, without strain. Each method has its own lattice and elastic constants, and its cutoff's middle is 570 eV in r²SCAN, 510 eV in HSE06 and 510 eV in PBEsol. Each relaxed cell was searched for lower electronic states. A strained one starts from the unstrained structure and magnetic order, so another form may come lower under strain. Dipoles come from the stress less the perfect supercell's, averaged over the defect's own symmetry. Charged formation energies have Kumagai and Oba's correction, with r²SCAN's static permittivity and its slope in the strain. Their dipoles take the band edge's own slope, in place of the program's estimated offset. A barrier is a plain difference of energies.", "known_error": "This kind missed its check against measurements. The main methods missed five measured migration volumes, all small, by 93% of their mean size on average. Only one was in a host with a gap, germanium, where r²SCAN has the right sign but over twice the size. No saddle's anisotropy was checked. A migration volume can depend on the supercell's size, mostly in oxides and Ge. In r²SCAN a larger supercell changed 13 of 77 migration volumes by over 10% and 0.5 Å³, with a median of 19% among those. Ten of them were among the 32 in oxides, and two among the five in Ge.", "definitions": "Strain and stress are positive in tension. The conventional cell's a lies along x and its b in the plane of x and y, and tensors are listed as xx, yy, zz, yz, xz and xy. The elastic dipole is minus the formation energy's slope in the strain, with the atoms' chemical potentials fixed. The relaxation volume is that energy's slope in the pressure, where 1 Å³ is 6.24 meV/GPa. It's the crystal's change of volume at a fixed number of sites. An atom's listed neighbours are only its nearest, and may leave out bonds that are over about a tenth longer. A charged defect's values depend on where its electrons go, and have the Fermi level tied to the valence band's top unless they name the conduction band. Where a strain splits either edge, dipoles and slopes take its mean. The barrier is the saddle's energy over the lowest form's, which needn't lie beside it, and leaves out the defect's formation. The migration dipole is the saddle's less the mean over the lowest form's orientations, and a positive migration volume means that pressure raises the barrier. Under biaxial strain the crystal is a film on the named plane with a free face, and under uniaxial stress a bar along the named direction with free sides, both by linear elasticity. Slopes are for the printed orientation under each equivalent plane or direction. The series takes at each sign the one that lowers the energy most, as if the defect could turn, and does so for the form and the saddle separately, so it gives the easiest copy of this hop, which needn't be enough for long-range travel. The barrier's slopes hold only while a strain splits the lowest form's orientations by less than kT.", "notes": ["This charge needn't be the stable one at a given Fermi level.", "The series changes the barrier by more than the margin at which the search met another saddle on this path. No such rival was strained, so at the larger strains this needn't be the barrier to travel."], "host_crystal": {"space_group": "Fm-3m", "a_b_c_Å": {"r²SCAN": [4.204, 4.204, 4.204], "HSE06": [4.202, 4.202, 4.202], "PBEsol": [4.215, 4.215, 4.215]}, "volume_per_atom_Å3": {"r²SCAN": 9.29, "HSE06": 9.27, "PBEsol": 9.36}, "bulk_modulus_GPa": {"r²SCAN": 167, "HSE06": 167, "PBEsol": 157}, "elastic_constants_in_r²SCAN_GPa": {"C11": 310, "C12": 95, "C44": 157}, "band_gap_eV": {"r²SCAN": 5.69, "HSE06": 6.55, "PBEsol": 4.62}, "gap_under_pressure_meV_per_GPa": {"r²SCAN": 61.2, "HSE06": 64.5, "PBEsol": 61.0}}, "lowest_form": {"charge": 2, "net_spin_μB": 0, "structure_in_r²SCAN": {"point_group_within_0.1_Å": "3m", "in_words": "One Ge has 3 O at 1.85 to 1.86 Å, 1 Mg at 2.21 Å and 3 Mg at 2.65 to 2.66 Å, and lies 0.70 Å from a site of Mg, which in the perfect crystal has 6 neighbours at a mean 2.10 Å. One Mg lies between the sites, with 4 O at 1.88 to 2.02 Å, 1 Ge at 2.21 Å and 3 Mg at 2.31 Å. The host's other largest moves are Mg by 0.36 Å, Mg by 0.36 Å and Mg by 0.36 Å.", "nearest_atoms_Å": ["Mg 0.64 0.64 0.64", "Ge -0.64 -0.64 -0.64", "O -2.45 -0.36 -0.37", "O -0.36 -0.36 -2.45", "O -0.36 -2.45 -0.36", "O -0.20 2.09 -0.21", "O -0.21 -0.21 2.09", "O 2.09 -0.20 -0.20", "O 1.80 1.80 1.80", "Mg 2.10 -0.38 2.10", "Mg 2.10 2.10 -0.38", "Mg -0.37 2.11 2.10", "Mg -0.24 -2.50 -2.49", "Mg -2.49 -0.24 -2.49", "Mg -2.50 -2.50 -0.25"]}, "Bader_charges_and_volumes_in_r²SCAN": "Ge +1.15 e and 11.7 Å³; Mg +1.66 e and 4.0 Å³; the perfect host's Mg +1.74 e and 4.4 Å³; the perfect host's O -1.74 e and 14.1 Å³", "elastic_dipole_eV": {"r²SCAN": [31.8, 31.8, 31.8, 4.1, 4.1, 4.1], "HSE06": [31.6, 31.6, 31.6, 4.1, 4.1, 4.1], "PBEsol": [30.5, 30.5, 30.5, 3.6, 3.6, 3.6]}, "relaxation_volume_Å3": {"r²SCAN": 30.6, "HSE06": 30.3, "PBEsol": 31.1}, "relaxation_volume_with_the_Fermi_level_at_the_conduction_band_Å3": {"r²SCAN": 50.2, "HSE06": 51.0, "PBEsol": 50.6}}, "saddle": {"charge": 2, "net_spin_μB": 0, "structure_in_r²SCAN": {"point_group_within_0.1_Å": "mm2", "in_words": "One Ge lies between the sites, with 4 O at 1.93 to 1.94 Å, 2 Mg at 2.27 Å and 2 Mg at 2.49 Å. The host's other largest moves are Mg by 0.69 Å, Mg by 0.69 Å, O by 0.47 Å and O by 0.47 Å.", "nearest_atoms_Å": ["Ge 0.00 0.00 0.00", "O -0.97 1.36 0.96", "O 0.97 1.36 -0.96", "O -1.35 -0.35 -1.35", "O 1.35 -0.35 1.36", "Mg -1.49 -0.85 1.49", "Mg 1.49 -0.85 -1.49", "Mg -1.28 1.70 -1.28", "Mg 1.28 1.70 1.28"]}, "Bader_charges_and_volumes_in_r²SCAN": "Ge +1.08 e and 11.5 Å³", "elastic_dipole_eV": {"r²SCAN": [41.9, 23.0, 41.9, 0.0, 3.9, 0.0], "HSE06": [41.3, 23.3, 41.3, 0.0, 3.8, 0.0], "PBEsol": [40.3, 21.9, 40.3, 0.0, 3.5, 0.0]}, "relaxation_volume_Å3": {"r²SCAN": 34.2, "HSE06": 33.9, "PBEsol": 34.8}, "relaxation_volume_with_the_Fermi_level_at_the_conduction_band_Å3": {"r²SCAN": 53.8, "HSE06": 54.6, "PBEsol": 54.3}}, "hop": {"largest_moves_between_its_ends": "Ge by (1.3, 0.0, -1.3) Å, Mg by (0.7, -0.9, -0.7) Å and Mg by (0.7, 0.9, -0.7) Å", "barrier_eV": {"r²SCAN": 1.76, "HSE06": 1.78, "PBEsol": 1.55}, "migration_dipole_eV": {"r²SCAN": [10.1, -8.8, 10.1, 0.0, 3.9, 0.0], "HSE06": [9.7, -8.2, 9.7, 0.0, 3.8, 0.0], "PBEsol": [9.8, -8.6, 9.8, 0.0, 3.5, 0.0]}, "migration_volume_Å3": {"r²SCAN": 3.6, "HSE06": 3.6, "PBEsol": 3.7}, "slopes_of_the_barrier": {"meV_per_%_of_biaxial_strain": {"(0 0 1), (1 0 0)": {"r²SCAN": 49, "HSE06": 47, "PBEsol": 49}, "(0 1 0)": {"r²SCAN": -256, "HSE06": -247, "PBEsol": -249}}, "meV_per_%_of_strain_under_uniaxial_stress": {"[1 1 0], [1 -1 0], [0 1 1], [0 1 -1]": {"r²SCAN": 23, "HSE06": 22, "PBEsol": 23}, "[1 0 -1]": {"r²SCAN": -81, "HSE06": -78, "PBEsol": -80}, "[1 0 1]": {"r²SCAN": -162, "HSE06": -157, "PBEsol": -154}}}, "classical_rates_with_an_assumed_prefactor_of_1e13_per_s": {"at_400_°C": {"log10_of_hops_per_s": {"r²SCAN": -0.2, "HSE06": -0.3, "PBEsol": 1.4}, "factor_at_1_GPa_of_pressure": {"r²SCAN": 0.68, "HSE06": 0.68, "PBEsol": 0.67}, "range_of_the_methods_in_decades": 1.7}}}, "agreement_of_the_methods": "Each of the defect's volumes and slopes has 3 methods. Of the 10 that aren't close to zero, they agree on every sign, and their range is a median 3% of the largest size.", "series_in_r²SCAN": {"hydrostatic_pressure": {"volume_change_%": [-1.5, 0.0, 1.5], "pressure_GPa": [2.58, 0.0, -2.42], "lowest_form": {"mean_distance_from_Ge_to_its_3_nearest_O_Å": [1.851, 1.855, 1.859]}, "saddle": {"mean_distance_from_Ge_to_its_4_nearest_O_Å": [1.93, 1.936, 1.942]}, "barrier_eV": [1.819, 1.761, 1.705]}, "biaxial_strain_on_(0 0 1)_unless_another_is_named": {"strain_%": [-2.0, -1.0, 0.0, 1.0, 2.0], "stress_GPa": [-7.88, -3.7, 0.0, 3.26, 6.12], "volume_change_per_unit_strain": 1.39, "lowest_form": {"mean_distance_from_Ge_to_its_3_nearest_O_Å": [1.848, 1.852, 1.855, 1.859, 1.862]}, "saddle": {"plane": ["(0 0 1)", "(0 0 1)", null, "(0 1 0)", "(0 1 0)"], "mean_distance_from_Ge_to_its_4_nearest_O_Å": [1.937, 1.936, 1.936, 1.95, 1.964]}, "barrier_eV": [1.573, 1.687, 1.761, 1.508, 1.266]}, "uniaxial_stress_along_[1 1 0]_unless_another_is_named": {"strain_%": [-1.0, 0.0, 1.0], "stress_GPa": [-3.4, 0.0, 3.19], "volume_change_per_unit_strain": 0.66, "lowest_form": {"direction": ["[1 -1 0]", null, "[1 1 0]"], "mean_distance_from_Ge_to_its_3_nearest_O_Å": [1.851, 1.855, 1.854]}, "saddle": {"direction": ["[1 1 0]", null, "[1 0 1]"], "mean_distance_from_Ge_to_its_4_nearest_O_Å": [1.937, 1.936, 1.944]}, "barrier_eV": [1.77, 1.761, 1.642]}}, "run_times": ["r²SCAN relaxation and search for lower states of the perfect supercell, in the DFT code (160 atoms): 104 s on 8 vCPUs (AMD EPYC).", "r²SCAN relaxation and search for lower states, in the DFT code (161 atoms): 137 s on 8 vCPUs (AMD EPYC).", "r²SCAN relaxations and searches for lower states under strain of the perfect supercell, in the DFT code, 6 runs (160 atoms): 143 to 324 s each on 8 vCPUs (AMD EPYC).", "r²SCAN relaxations and searches for lower states under strain, in the DFT code (161 atoms): 1,124 s on 8 vCPUs (Intel Xeon).", "r²SCAN saddle search and search for lower states, in the DFT code (161 atoms): 620 s on 8 vCPUs (AMD EPYC).", "r²SCAN saddle searches and searches for lower states under strain, in the DFT code (161 atoms): 1,853 s on 8 vCPUs (Intel Xeon).", "HSE06 relaxation and search for lower states of the perfect supercell, in the DFT code (160 atoms): 27 s on one H100.", "HSE06 relaxation and search for lower states, in the DFT code (161 atoms): 28 s on one H200.", "HSE06 saddle search and search for lower states, in the DFT code (161 atoms): 24 s on one H200.", "PBEsol relaxation and search for lower states of the perfect supercell, in the DFT code (160 atoms): 60 s on 8 vCPUs (AMD EPYC).", "PBEsol relaxation and search for lower states, in the DFT code (161 atoms): 80 s on 8 vCPUs (AMD EPYC).", "PBEsol saddle search and search for lower states, in the DFT code (161 atoms): 81 s on 8 vCPUs (AMD EPYC)."]}